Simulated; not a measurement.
{"formula": "MoSi2", "space_group": "I4/mmm", "property": "dilute substitutional solute", "of": {"solute": "Al"}, "method": {"name": "r²SCAN supercell, relaxed in a fixed cell and corrected for its strain", "program": "dft", "known_error": "In pure non-magnetic metals, plain r²SCAN missed 22 measured heats of solution by 0.13 eV on average and up to 0.5, 32 changes of volume by 0.6 Å³ and up to 3.8, with transition metals' the worst, and 18 bindings with a vacancy by 0.07 eV and up to 0.2, and all three heats at saturation were 0.3 to 0.7 eV too high; no compound was checked."}, "notes": ["One atom of Al took the place of one of Si or Mo in a supercell of 60 atoms that repeats every 10.1 Å, and the atoms were relaxed in the fixed cell. Each of two unlike sites was calculated.", "No site between the atoms was calculated. Each relaxation kept its starting symmetry, so a lower form with less would have been missed. Zero-point motion and the entropy of vibrations are left out."], "caution": "Some of these results are doubtful; see the notes after them.", "structure": {"cell": {"a": 3.202, "c": 7.819}, "sites": [["Mo", "2a", 0, 0, 0], ["Si", "4e", 0, 0, 0.3353]], "relaxed_in": "r²SCAN", "starting_structure": "a measured one from the Crystallography Open Database"}, "values": {"replaces": "Si", "heat_of_solution_from_its_element_eV": -0.52, "chemical_potential_of_the_replaced_atom_for_that_heat_from_its_element_eV": -0.55, "heat_of_solution_at_saturation_eV": -0.1, "change_of_volume_Å3_per_solute_atom": 2.2, "strongest_binding_with_a_neighbouring_vacancy_that_is_not_rare_at_that_chemical_potential_eV": null}, "ground_state": {"method": "r²SCAN", "program": "dft", "energy_above_hull_meV_per_atom": 0, "magnetic_order": "none"}, "notes_on_the_results": {"notes": ["With a vacancy of Si at 2.63 Å, a check fails. The electrons or holes that it frees crowd the bands of so small a supercell, which can make its energy far too high. So any figure below for the binding energy is only as calculated, and doesn't count as a value.", "Its heat of solution on Si is −0.52 eV, counted from fcc Al (space group Fm-3m), so dissolving it gives off heat. That is for the growth of the host that favours the solute most, with a chemical potential, counted from the element at 0 K, of −0.55 eV for Si, in equilibrium with solid Mo₅Si₃ from the Materials Project. It would be 2.81 eV on Mo, in the growth that favours each. So those differences aren't site preferences. In a growth in which the host is poorest in Si, the Al prefers the site of Si to that of Mo by 4.44 eV. In a growth in which the host is poorest in Mo, the Al prefers the site of Si to that of Mo by 2.78 eV. At saturation the heat on Si is −0.10 eV, with chemical potentials, counted from the elements at 0 K, of −0.33 eV for Al and −0.47 eV for Si, in equilibrium with solid Mo₂AlSi₃ (structure by analogy). That heat depends on how stable solid Mo₂AlSi₃ really is, for which only a predicted structure was used. With little or no cost even then, it may dissolve far beyond the dilute limit, or form a compound that isn't listed.", "Relaxing moves the nearest atoms: 5 Si by under 0.01 Å on average; 5 Mo by 0.04 Å outwards on average. By the cell's stress and the host's bulk modulus, each atom of Al would swell the crystal by 2.2 Å³, or 16% of a mean atom's volume. No moment was put on the solute.", "Its binding energy with a vacancy of Si at 2.63 Å is −0.33 eV, so they repel. There the Al, which is on Si, moves 0.21 Å towards the empty site. With other neighbours it is 0.07 eV for Mo at 2.60 Å, −0.39 eV for Mo at 2.62 Å and −0.58 eV for Si at 2.58 Å. Each is counted from the solute and the vacancy in cells of their own, with every cell corrected for its strain. A lone vacancy takes 2.39 eV on Si and 3.61 eV on Mo, in the growth for which the heat of solution is given. A kind that takes over 0.3 eV more than the cheapest is rare, and its binding doesn't count.", "With the Al on Mo, a check fails. The electrons or holes that it frees crowd the bands of so small a supercell, which can make its energy far too high. That bears on no value, but does on any figure above for that site or pair."]}, "run_times": {"this_property": ["Choice of a supercell: 4 s on 16 vCPUs (Intel Xeon).", "r²SCAN single point, 3 runs (3 atoms, 4,000 k-points): 35 to 55 s each on 4 vCPUs (Intel Xeon), summing to 2.4 min.", "r²SCAN single point, 16 runs: from 20 s (59 atoms, 3×3×3 k-mesh, spin-polarised) to 5.8 min (59 atoms, 200 k-points) on 16 vCPUs, summing to 24 min.", "r²SCAN relaxation in a fixed cell, 16 runs (3×3×3 k-mesh): from 15 s (60 atoms, 5 steps) to 1.7 min (59 atoms, 9 steps) on 16 vCPUs, summing to 11 min.", "Together these used 9.6 vCPU-hours.", "Its runs, timed or not, include those on the perfect crystal, but not any shared ones behind its elements' energies and its competing phases."]}}